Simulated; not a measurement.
{"layers_of": "F", "formula": "F", "series": "Only the coverage changes.", "face": "W(110)", "about": "Part of a network of reactions for the thermal atomic layer deposition of W on itself. The slab was cut from the crystal at rev-vdW-DF2's lattice (a = 3.172 Å), and is 6.7 Å thick, with its lowest 50% of atoms held. In rev-vdW-DF2's tests of this slab with Cl, CO and an adatom, a finer k-mesh than the energies' moved an energy of adsorption by up to 0.04 eV (2.1%), a wider cell (where the site was the same) by 0.010 eV (0.5%), and more held layers by 0.02 eV (0.8%), where the percentages are of those energies' mean size.", "method": "Plane-wave PAW DFT in our DFT code. rev-vdW-DF2 made the structures and vibrations, from starts that learned potentials proposed, and r²SCAN+rVV10, optB88-vdW and RPBE are single points on those structures. optB88-vdW is close kin to rev-vdW-DF2, so their agreement shows little. RPBE has no dispersion, so it binds large fragments too weakly, to the slab and to each other. A star marks what is adsorbed. Energies are electronic, with no zero-point energy unless they say so. PET-MAD ran with D3 dispersion. The slab is W64, with its lowest 32 atoms held, in a cell of 1.14 nm² by 22.5 Å, with a dipole correction. Its k-mesh is 3×3 for structures and 3×3 for energies, which are extrapolated from a Gaussian smearing of 0.2 eV. Each energy had a search for lower electronic states. rev-vdW-DF2's also tested for a magnet, and the other methods have spin only where it found one. Each layer is the lowest that was found with every copy whole and touching the slab, and with no atom of the slab over about 1.8 Å from its site. It has to repeat with the cell, so an order that doesn't fit is missed. Copies may not come within bonding distance, of about 1.25 single bonds, except by metal, Si or B atoms, or as bare P. Nothing here tests a layer against breaking up, or against a compound of the film.", "known_errors": ["Against 9 binding energies of H, O and small molecules on Ru, Rh and Ir, derived from measurements, the mean absolute error was 0.33 eV (29% of the mean size) in rev-vdW-DF2, 0.49 (43%) in r²SCAN+rVV10, 0.33 (29%) in optB88-vdW and 0.29 (25%) in RPBE. In rev-vdW-DF2, all of them were too strong. RPBE's error is mostly that of NH₃ and two alkanes, which it binds too weakly or not at all. In rev-vdW-DF2, 7 differences between them of over 0.2 eV (0.61 on average) were 25% off, and 100% had the right sign. So rev-vdW-DF2 missed our pass mark (0.2 eV and 25%, with differences under 50% off and 85% right in sign). Trends between faces are barely tested. No measured case had a halogen, a precursor or a large ligand, or was on Mo or a compound.", "Against the 7 densest layers seen in vacuum on Ru and Rh, the mean absolute error was 0.10 of a layer (17% of the mean size) in rev-vdW-DF2, 0.14 (23%) in r²SCAN+rVV10, 0.10 (17%) in optB88-vdW and 0.08 (14%) in RPBE. Ours end where one more molecule binds by under 30 kT, partly at assumed temperatures, and Cl's and Br's were 56% and 31% too dense in rev-vdW-DF2, though slow sticking may limit the measured ones. Against 2 measured falls of binding with coverage on Ru, the mean absolute error was 0.18 eV (41% of the mean size) in rev-vdW-DF2, 0.15 (34%) in r²SCAN+rVV10, 0.18 (40%) in optB88-vdW and 0.07 (16%) in RPBE. So rev-vdW-DF2 met our pass mark (20% in the layers, and 0.2 eV and 50% in the falls). No measured case was of a large ligand, or on Mo or a compound.", "For 42 random fragments and faces, a search twice as long from another seed differed by 0.010 eV a copy on average over 216 counts (4% of their mean change with coverage), and 0.24 at worst, where no atom of the slab had moved by over 0.8 Å. Where one had, it was 0.037 eV a copy on average over 69 counts (11% of their mean change with coverage), and 0.23 at worst.", "In 54 random cases with no spin in the narrower cells, VASP's r²SCAN+rVV10 gave the changes in a copy's mean energy with coverage within 0.011 eV of this program's on average (2.4% of their mean size), and 0.05 eV at worst."], "search": "At each count the learned potential PET-MAD began 64 to 96 relaxations, of ordered and random arrangements and of changes to the lowest. Another learned potential also ranked the lowest, with short anneals. DFT relaxed up to 4 of each count, and a lower one may exist.", "reaction": "½ F2(g) → F*", "how_to_read": "A further copy's energy is the mean for those added since the row before. Structures have z from the clean slab's highest atom. Only the last listed copy vibrates, with everything else still, and it needn't be a typical one.", "clean_face_in_rev-vdW-DF2": {"sides_Å": [[10.99, 0.0], [-3.66, 10.36]], "repeats_of_its_smallest_cell": 16, "work_function_eV": 5.02, "highest_atoms_Å": "W 0.00 0.00 -2.17; W -0.92 2.59 -2.17; W -1.83 5.18 -2.17; W -2.75 7.77 -2.17; W 2.75 0.00 -2.17; W 1.83 2.59 -2.17; W 0.92 5.18 -2.17; W 0.00 7.77 -2.17; W 5.49 0.00 -2.17; W 4.58 2.59 -2.17; W 3.66 5.18 -2.17; W 2.75 7.77 -2.17; W 8.24 0.00 -2.17; W 7.32 2.59 -2.17; W 6.41 5.18 -2.17; W 5.49 7.77 -2.17; W 0.92 1.30 0.00; W 0.00 3.88 0.00; W -0.92 6.47 0.00; W -1.83 9.06 0.00; W 3.66 1.30 0.00; W 2.75 3.88 0.00; W 1.83 6.47 0.00; W 0.92 9.06 0.00; W 6.41 1.29 0.00; W 5.49 3.89 0.00; W 4.58 6.47 0.00; W 3.66 9.06 0.00; W 9.16 1.29 0.00; W 8.24 3.88 0.00; W 7.32 6.47 0.00; W 6.41 9.06 0.00"}, "layers": [{"copies": 1, "per_nm²": 0.9, "each_further_copy_eV": {"rev-vdW-DF2": -3.9, "r²SCAN+rVV10": -4.14, "optB88-vdW": -3.95, "RPBE": -3.55, "range": "0.59 eV, 15% of their mean size (0.24 eV without RPBE)", "signs": "agree"}, "in_rev-vdW-DF2": {"copies_by_their_bonds": {"F to 2 W": 1}, "bonds_to_the_slab_Å": {"F–W": "2.14 to 2.15"}, "mean_bader_charge_e": -0.71, "work_function_eV": 5.08, "largest_move_of_a_slab_atom_Å": 0.07, "the_last_copy's_wavenumbers_cm-1": "100 201 398", "structure_Å": "F -0.46 5.18 1.69"}}, {"copies": 3, "per_nm²": 2.6, "each_further_copy_eV": {"rev-vdW-DF2": -3.99, "r²SCAN+rVV10": -4.25, "optB88-vdW": -4.03, "RPBE": -3.62, "range": "0.63 eV, 16% of their mean size (0.26 eV without RPBE)", "signs": "agree"}, "mean_of_all_copies_eV": {"rev-vdW-DF2": -3.96, "r²SCAN+rVV10": -4.22, "optB88-vdW": -4.0, "RPBE": -3.6}, "in_rev-vdW-DF2": {"copies_by_their_bonds": {"F to 2 W": 3}, "bonds_to_the_slab_Å": {"F–W": "2.12 to 2.16"}, "to_the_nearest_other_copy_Å": "3.02 to 3.05", "mean_bader_charge_e": -0.7, "work_function_eV": 5.21, "largest_move_of_a_slab_atom_Å": 0.12, "the_last_copy's_wavenumbers_cm-1": "111 210 407", "structure_Å": "F 6.97 0.10 1.67; F 8.70 2.59 1.64; F -0.55 5.09 1.67"}}, {"copies": 6, "per_nm²": 5.3, "each_further_copy_eV": {"rev-vdW-DF2": -4.01, "r²SCAN+rVV10": -4.24, "optB88-vdW": -4.06, "RPBE": -3.61, "range": "0.63 eV, 16% of their mean size (0.23 eV without RPBE)", "signs": "agree"}, "mean_of_all_copies_eV": {"rev-vdW-DF2": -3.98, "r²SCAN+rVV10": -4.23, "optB88-vdW": -4.03, "RPBE": -3.6}, "in_rev-vdW-DF2": {"copies_by_their_bonds": {"F to 2 W": 6}, "bonds_to_the_slab_Å": {"F–W": "2.11 to 2.15"}, "to_the_nearest_other_copy_Å": "2.95 to 3.29", "mean_bader_charge_e": -0.7, "work_function_eV": 5.38, "largest_move_of_a_slab_atom_Å": 0.15, "the_last_copy's_wavenumbers_cm-1": "112 227 415", "structure_Å": "F 4.07 3.79 1.63; F 6.96 0.08 1.64; F 2.34 1.39 1.63; F 8.70 2.59 1.64; F 1.37 7.77 1.64; F -0.55 5.10 1.64"}}, {"copies": 9, "per_nm²": 7.9, "each_further_copy_eV": {"rev-vdW-DF2": -3.94, "r²SCAN+rVV10": -4.22, "optB88-vdW": -3.99, "RPBE": -3.54, "range": "0.68 eV, 17% of their mean size (0.28 eV without RPBE)", "signs": "agree"}, "mean_of_all_copies_eV": {"rev-vdW-DF2": -3.97, "r²SCAN+rVV10": -4.23, "optB88-vdW": -4.02, "RPBE": -3.58}, "in_rev-vdW-DF2": {"copies_by_their_bonds": {"F to 2 W": 9}, "bonds_to_the_slab_Å": {"F–W": "2.08 to 2.14"}, "to_the_nearest_other_copy_Å": "2.51 to 3.22", "mean_bader_charge_e": -0.69, "work_function_eV": 5.6, "largest_move_of_a_slab_atom_Å": 0.18, "the_last_copy's_wavenumbers_cm-1": "99 237 416", "structure_Å": "F -2.30 6.45 1.62; F 5.17 1.33 1.65; F 0.45 2.54 1.58; F 4.09 7.76 1.62; F 2.32 5.30 1.67; F 5.93 10.35 1.62; F 6.88 3.90 1.61; F 3.03 2.65 1.73; F -0.47 9.10 1.62"}}, {"copies": 12, "per_nm²": 10.5, "each_further_copy_eV": {"rev-vdW-DF2": -3.83, "r²SCAN+rVV10": -4.15, "optB88-vdW": -3.88, "RPBE": -3.43, "range": "0.72 eV, 19% of their mean size (0.32 eV without RPBE)", "signs": "agree"}, "mean_of_all_copies_eV": {"rev-vdW-DF2": -3.93, "r²SCAN+rVV10": -4.21, "optB88-vdW": -3.98, "RPBE": -3.54}, "in_rev-vdW-DF2": {"copies_by_their_bonds": {"F to 2 W": 12}, "bonds_to_the_slab_Å": {"F–W": "2.11 to 2.14"}, "to_the_nearest_other_copy_Å": "2.74 to 2.75", "mean_bader_charge_e": -0.67, "work_function_eV": 5.83, "largest_move_of_a_slab_atom_Å": 0.16, "the_last_copy's_wavenumbers_cm-1": "124 240 413", "structure_Å": "F 0.46 6.47 1.73; F 7.79 1.29 1.73; F 5.04 1.29 1.71; F -0.46 9.05 1.53; F 3.21 6.47 1.71; F 1.37 3.87 1.53; F 10.53 1.29 1.71; F 2.29 1.29 1.73; F -2.29 6.47 1.71; F 5.03 9.05 1.53; F 5.95 6.47 1.73; F 6.87 3.87 1.53"}}, {"copies": 16, "per_nm²": 14.1, "each_further_copy_eV": {"rev-vdW-DF2": -3.65, "r²SCAN+rVV10": -3.93, "optB88-vdW": -3.68, "RPBE": -3.18, "range": "0.75 eV, 21% of their mean size (0.28 eV without RPBE)", "signs": "agree"}, "mean_of_all_copies_eV": {"rev-vdW-DF2": -3.86, "r²SCAN+rVV10": -4.14, "optB88-vdW": -3.91, "RPBE": -3.45}, "in_rev-vdW-DF2": {"copies_by_their_bonds": {"F to 2 W": 16}, "bonds_to_the_slab_Å": {"F–W": "2.11 to 2.12"}, "to_the_nearest_other_copy_Å": "2.75", "mean_bader_charge_e": -0.65, "work_function_eV": 6.27, "largest_move_of_a_slab_atom_Å": 0.02, "the_last_copy's_wavenumbers_cm-1": "150 281 443", "structure_Å": "F 5.04 9.06 1.62; F 10.53 1.29 1.62; F 5.04 1.30 1.62; F 6.87 3.88 1.62; F 2.29 9.07 1.62; F 9.61 3.88 1.62; F 7.78 9.06 1.62; F 4.12 3.88 1.62; F 3.20 6.48 1.62; F -0.46 9.07 1.62; F 5.95 6.47 1.62; F 2.29 1.30 1.62; F 0.46 6.48 1.62; F 8.70 6.48 1.62; F 1.37 3.89 1.62; F 7.78 1.29 1.62"}}, {"copies": 19, "per_nm²": 16.7, "each_further_copy_eV": {"rev-vdW-DF2": -3.09, "r²SCAN+rVV10": -3.64, "optB88-vdW": -3.11, "RPBE": -2.38, "range": "1.26 eV, 41% of their mean size (0.55 eV without RPBE)", "signs": "agree"}, "mean_of_all_copies_eV": {"rev-vdW-DF2": -3.74, "r²SCAN+rVV10": -4.06, "optB88-vdW": -3.78, "RPBE": -3.28}, "in_rev-vdW-DF2": {"copies_by_their_bonds": {"F to 2 W": 13, "F to 3 W": 6}, "bonds_to_the_slab_Å": {"F–W": "2.04 to 2.31"}, "to_the_nearest_other_copy_Å": "2.29 to 2.48", "mean_bader_charge_e": -0.64, "work_function_eV": 6.24, "largest_move_of_a_slab_atom_Å": 0.21, "the_last_copy_is_bonded": "F to 2 W", "the_last_copy's_wavenumbers_cm-1": "272 360 439", "structure_Å": "F 7.53 0.44 1.42; F 8.03 5.19 1.67; F 6.08 10.24 1.64; F -0.44 5.19 1.66; F 1.13 0.02 1.62; F 5.04 1.29 1.70; F 5.75 5.60 1.30; F 2.54 2.15 1.43; F 4.21 3.85 1.72; F 2.20 9.09 1.72; F 2.13 5.20 1.68; F -1.63 7.76 1.67; F 6.85 7.76 1.66; F 0.66 7.35 1.30; F -0.28 9.91 1.35; F 4.28 7.75 1.67; F 0.33 2.71 1.64; F 6.69 3.04 1.35; F 8.94 2.57 1.62"}}, {"copies": 20, "per_nm²": 17.6, "each_further_copy_eV": {"rev-vdW-DF2": -2.87, "r²SCAN+rVV10": -3.29, "optB88-vdW": -2.89, "RPBE": -2.24, "range": "1.05 eV, 37% of their mean size (0.42 eV without RPBE)", "signs": "agree"}, "mean_of_all_copies_eV": {"rev-vdW-DF2": -3.7, "r²SCAN+rVV10": -4.02, "optB88-vdW": -3.74, "RPBE": -3.23}, "in_rev-vdW-DF2": {"copies_by_their_bonds": {"F to 2 W": 14, "F to 3 W": 6}, "bonds_to_the_slab_Å": {"F–W": "2.03 to 2.28"}, "to_the_nearest_other_copy_Å": "2.22 to 2.43", "mean_bader_charge_e": -0.64, "work_function_eV": 6.36, "largest_move_of_a_slab_atom_Å": 0.26, "the_last_copy_is_bonded": "F to 2 W", "the_last_copy's_wavenumbers_cm-1": "267 361 463", "structure_Å": "F 0.72 6.98 1.64; F 7.10 7.79 1.65; F -0.20 9.98 1.31; F -2.46 10.40 1.66; F -0.73 5.06 1.59; F 8.05 5.30 1.59; F 2.22 8.99 1.63; F 9.78 -0.04 1.66; F 5.75 5.69 1.37; F 2.51 2.16 1.36; F 1.58 4.67 1.37; F 4.81 8.19 1.36; F 5.11 1.37 1.63; F 3.23 6.43 1.69; F 6.61 3.38 1.64; F 0.23 2.57 1.65; F 7.53 0.38 1.31; F 8.82 2.50 1.73; F 4.10 3.93 1.69; F -1.49 7.86 1.73"}}, {"copies": 22, "per_nm²": 19.3, "each_further_copy_eV": {"rev-vdW-DF2": -1.08, "r²SCAN+rVV10": -1.4, "optB88-vdW": -1.08, "RPBE": -0.45, "range": "0.95 eV, 95% of their mean size (0.32 eV without RPBE)", "signs": "agree"}, "mean_of_all_copies_eV": {"rev-vdW-DF2": -3.46, "r²SCAN+rVV10": -3.78, "optB88-vdW": -3.5, "RPBE": -2.98}, "in_rev-vdW-DF2": {"copies_by_their_bonds": {"F to 2 W": 10, "F to 3 W": 8, "F to 1 W": 4}, "bonds_to_the_slab_Å": {"F–W": "1.91 to 2.33"}, "to_the_nearest_other_copy_Å": "2.18 to 2.38", "mean_bader_charge_e": -0.62, "work_function_eV": 6.8, "largest_move_of_a_slab_atom_Å": 0.27, "the_last_copy_is_bonded": "F to 2 W", "the_last_copy's_wavenumbers_cm-1": "368 410 484", "structure_Å": "F 6.11 -1.48 1.63; F 2.37 -1.86 1.92; F 0.42 5.36 1.28; F 6.78 7.04 1.92; F 4.16 -0.02 1.71; F -1.29 3.84 1.65; F 1.96 0.47 1.38; F 2.54 4.53 1.95; F 11.14 -1.05 1.72; F 6.61 0.65 1.95; F 7.19 4.70 1.38; F 3.40 2.40 1.67; F 1.13 2.86 1.30; F 4.87 8.01 1.31; F 10.44 1.34 1.65; F 8.73 -0.18 1.28; F 5.00 5.20 1.71; F 8.02 2.31 1.30; F 5.76 2.78 1.67; F 0.62 7.53 1.31; F -1.98 6.23 1.72; F 3.05 6.66 1.63"}}, {"copies": 26, "per_nm²": 22.8, "each_further_copy_eV": {"rev-vdW-DF2": -0.43, "r²SCAN+rVV10": -0.67, "optB88-vdW": -0.44, "RPBE": 0.23, "range": "0.90 eV, 203% of their mean size (0.24 eV without RPBE)", "signs": "differ, but only by RPBE's"}, "mean_of_all_copies_eV": {"rev-vdW-DF2": -2.99, "r²SCAN+rVV10": -3.3, "optB88-vdW": -3.03, "RPBE": -2.48}, "in_rev-vdW-DF2": {"copies_by_their_bonds": {"F to 2 W": 10, "F to 1 W": 8, "F to 3 W": 8}, "bonds_to_the_slab_Å": {"F–W": "1.88 to 2.30"}, "to_the_nearest_other_copy_Å": "2.10 to 2.23", "mean_bader_charge_e": -0.58, "work_function_eV": 7.69, "largest_move_of_a_slab_atom_Å": 0.43, "the_last_copy_is_bonded": "F to 1 W", "the_last_copy's_wavenumbers_cm-1": "326 385 590", "structure_Å": "F -1.22 6.16 2.02; F 5.54 -1.20 1.75; F 3.52 -0.31 1.24; F 0.61 5.31 1.12; F 4.00 8.46 2.14; F 7.63 6.79 2.02; F 5.04 1.29 1.62; F -0.96 3.79 1.75; F 1.58 0.41 1.64; F 2.41 4.49 2.14; F 11.04 -1.20 1.75; F 4.27 6.16 2.02; F 7.07 0.41 1.64; F 7.90 4.49 2.14; F 3.00 2.18 1.64; F 1.06 2.90 1.24; F 5.80 7.64 1.12; F 10.53 1.30 1.62; F 4.53 3.79 1.75; F 9.01 -0.31 1.25; F 6.10 5.30 1.12; F 8.49 2.18 1.64; F 6.56 2.90 1.24; F 0.31 7.64 1.12; F -1.49 8.46 2.14; F 2.14 6.79 2.02"}}], "denser_layers": "With 27 copies PET-MAD's relaxations left no such layer: one of the slab's atoms left its site (61 starts); a copy rose out of contact with the slab (3 starts). DFT didn't try that count. So the last row is where the search ended, and a real layer may saturate before or after it.", "whether_the_methods_agree_on_further_copies": {"margin_eV": 0.05, "on_each_member's_sign": {"agree": 9, "disagree": 1}, "on_each_pair's_order": {"agree": 40, "disagree": 0, "too_close_to_tell": 5}}, "run_times": ["a search for a fragment's layers with the learned potential PET-MAD (91 atoms): 4,678 s on 16 vCPUs (Intel Xeon).", "anneals by molecular dynamics, and relaxations with a learned potential, and not DFT, 10 runs (65 to 90 atoms): 85 to 168 s each on one shared H100.", "relaxations with a learned potential, and not DFT, 10 runs (65 to 90 atoms): 1 to 5 s each on one shared H100.", "rev-vdW-DF2 relaxation of a slab in our DFT code, 35 runs (64 to 90 atoms): 69 to 614 s each on 16 vCPUs (AMD EPYC, Intel Xeon).", "rev-vdW-DF2 single point on a slab in our DFT code, with a search for lower electronic states, 12 runs (64 to 90 atoms): 35 to 1,580 s each on 16 vCPUs (AMD EPYC, Intel Xeon).", "r²SCAN+rVV10 single point on a slab in our DFT code, with a search for lower electronic states, 11 runs (64 to 90 atoms): 115 to 483 s each on 16 vCPUs (AMD EPYC, Intel Xeon).", "optB88-vdW single point on a slab in our DFT code, with a search for lower electronic states, 11 runs (64 to 90 atoms): 34 to 275 s each on 16 vCPUs (AMD EPYC, Intel Xeon).", "RPBE single point on a slab in our DFT code, with a search for lower electronic states, 11 runs (64 to 90 atoms): 33 to 165 s each on 16 vCPUs (AMD EPYC, Intel Xeon).", "rev-vdW-DF2 force constants of an adsorbate by finite differences in our DFT code, 10 runs (65 to 90 atoms): 132 to 600 s each on 16 vCPUs (AMD EPYC, Intel Xeon)."]}